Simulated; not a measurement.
{"formula": "Fe2TiSi", "space_group": "Fm-3m", "property": "shifts of the vibrations at Γ with pressure", "method": {"name": "harmonic modes at Γ, from force constants by perturbation theory in r²SCAN, in cells with 2% less and more volume, with the shape and atoms relaxed", "program": "The DFT code, with our own scripts for the modes and their slopes", "known_error": "In our tests on 14 insulators without moments, half of 62 measured slopes, all under 10 cm⁻¹ per GPa, were met within 0.4, and nine in ten within 1.1."}, "notes": ["A Grüneisen parameter is −d ln ν/d ln V, and a slope is that times the frequency over the bulk modulus, both at zero pressure and 0 K.", "Polar modes are taken at their transverse frequencies.", "In our tests, two codes' Grüneisen parameters differed by up to 0.15 for lines above 170 cm⁻¹, and mostly by up to 0.4 for those from 90 to 150, and none under 90 was compared.", "The remaining notes are on the crystal's structure and ground state.", "In an intermetallic compound, boride, carbide or silicide of a transition metal, the gap in r²SCAN can be too wide as well as too narrow."], "values": {"highest_mode_slope_cm-1_per_GPa": 2.7, "highest_mode_gruneisen_parameter": 1.9, "least_gruneisen_parameter_of_modes_from_50_cm-1": 1.62, "modes": [{"frequency_cm-1": 314, "symmetry": "T1u", "allowed_in": "infrared", "gruneisen_parameter": 1.74, "slope_cm-1_per_GPa": 2.2, "kinetic_energy_and_motion": "Ti 57%, Fe 37%"}, {"frequency_cm-1": 329, "symmetry": "T2g", "allowed_in": "Raman", "gruneisen_parameter": 1.62, "slope_cm-1_per_GPa": 2.1, "kinetic_energy_and_motion": "Fe 100%"}, {"frequency_cm-1": 354, "symmetry": "T1u", "allowed_in": "infrared", "gruneisen_parameter": 1.9, "slope_cm-1_per_GPa": 2.7, "kinetic_energy_and_motion": "Si 80%, Ti 17%; stretches Fe–Si"}], "bulk_modulus_GPa": 251}, "structure": {"cell": {"a": 5.644}, "sites": [["Fe", "8c", 0.25, 0.25, 0.25], ["Ti", "4a", 0, 0, 0], ["Si", "4b", 0.5, 0.5, 0.5]], "relaxed_in": "r²SCAN", "starting_structure": "a calculated one from the Materials Cloud three-dimensional crystals database, as copied in the data set Massive Atomic Diversity"}, "ground_state": {"method": "r²SCAN", "program": "dft", "energy_above_hull_meV_per_atom": 0, "magnetic_order": "none"}, "notes_on_the_results": {"notes": ["A separate calculation of its harmonic spectrum, by frozen waves, found no imaginary mode at its own wavevectors."]}, "run_times": {"this_property": ["r²SCAN relaxation in a fixed cell, 3 runs (4 atoms, 1,024 k-points, 1 step): 7 s each on 4 vCPUs (AMD EPYC), summing to 21 s.", "r²SCAN DFPT Γ-point phonons with their ground state, 3 runs (4 atoms, 8×8×8 k-mesh): 11 to 14 s each on 4 vCPUs (AMD EPYC), summing to 38 s.", "Together these used 3.9 vCPU-minutes."]}}